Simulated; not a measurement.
{"property": "adsorption energy", "adsorbate": "PH3", "adsorbate_name": "phosphine", "adsorbate_formula": "H3P", "surface": "bare β-Ga₂O₃(010)", "series": ["Adsorption of the hydrides of Si, P, S and Cl on bare β-Ga₂O₃(010), changing the element", "Adsorption of the hydrides of group 15 on bare β-Ga₂O₃(010), changing the element", "Adsorption of PH3 on bare oxides, changing the oxide", "Adsorption of PH3 on β-Ga₂O₃(010), changing how the surface is ended"], "definition": "The energy of the slab with one adsorbate, less those of the relaxed clean slab and the free adsorbate, so that a negative one means binding. It has no zero-point, thermal or spin–orbit term.", "method": "Plane-wave PAW DFT, with a dipole correction and Gaussian smearing of 0.01 eV, extrapolated to none. r²SCAN+rVV10 relaxed the slabs at a cutoff of 570 eV with the Γ point. rev-vdW-DF2, RPBE-D3, HSE06-D3 and ωB97M-V are self-consistent single points on those structures, at 510 eV (570 for ωB97M-V). D3 is the dftd3 library's, with zero damping for RPBE and Becke–Johnson damping for HSE06. The free adsorbate is in a box, at Γ. The DFT code's cutoffs are the middle of a smooth edge, and its single points have its search for lower electronic states. The slab's runs have no spin, and that with the adsorbate was tested for a magnetic state.", "slab": "The slab was cut from the bulk crystal, with 6 planes, of which the lowest 2 are held. Its back is bare and relaxed. Its cell has 48 Ga and 72 O, and one adsorbate on one side, which is 0.73 per nm².", "search": "The learned potential PET-MAD with D3 proposed poses from 80 starts and 48 further moves. DFT took a few steps in 8 trials, and went on to relax 5. The search was for the whole molecule, and didn't look for its reactions, whose products may lie much lower. Starts were put in contact, so a barrier may lie between the gas and a structure here.", "known_errors": "Against 25 measured energies of small molecules on bare MgO, TiO₂ and ZnO, r²SCAN+rVV10 passed our check. It missed them by 0.12 eV on average (20% of their mean), always binding too strongly, and changes between like cases by 0.08 eV (23%). The other methods' errors in the energies were 9% in rev-vdW-DF2, 17% in RPBE-D3, 24% in HSE06-D3 and 19% in ωB97M-V. None of those adsorbates had P, so this case counts as unchecked. In 76 adsorptions of molecules on silicon and, less often, its oxide and nitride, mostly weak ones, the mean differences from our values corrected to CCSD(T) were 8% (0.05 eV) for r²SCAN+rVV10, 10% for rev-vdW-DF2, 12% for ωB97M-V, 15% for RPBE-D3 and 17% for HSE06-D3. In 70 random cases, two searches that were at least as thorough as this one differed by over 0.05 eV in five (by up to 1.2 eV, or about 50%), and in a sixth only one of them found a minimum with the molecule whole. So a lower structure is missed in a few per cent or more. In 25 cases, 1.3 to 2 times the area moved the energy by 0.02 eV on average (1%), and 0.19 at most. In 27 cases on nine crystalline faces, a slab half as thick again moved it by 0.01 eV on average (1%) and 0.08 at most, but on rutile TiO₂(110) the thickness moved it by up to 0.3 eV (12%).", "notes": ["The energies here count from a higher, metastable form."], "adsorption_energy_eV": {"r²SCAN+rVV10": -1.25, "rev-vdW-DF2": -1.09, "RPBE-D3": -1.03, "HSE06-D3": -1.28, "ωB97M-V": -1.17}, "agreement": "The 5 functionals agree on the sign. They span 0.25 eV, or 20% of r²SCAN+rVV10's value.", "log10_of_the_desorption_rate_per_s": {"about": "Only an estimate, which takes the binding energy for the barrier. Its prefactor of 1e15 per second is assumed, and could be off by two or three powers of ten. Each 0.1 eV of error in the energy is about another, and r²SCAN+rVV10 mostly binds too strongly, so the true rate is probably higher, and may lie outside the range. A reaction may come first.", "150 °C": {"r²SCAN+rVV10": 0, "range_over_the_functionals": [0, 3]}, "300 °C": {"r²SCAN+rVV10": 4, "range_over_the_functionals": [4, 6]}}, "in_r²SCAN+rVV10": {"geometry": {"about": "A bond here is a distance within 0.4 Å of the sum of two covalent radii, or 0.3 Å with H.", "binding": "Its P is bonded to 1 Ga of the surface.", "bonds_to_the_surface": {"adsorbate P (which had bonds to 3 H) to surface Ga (which had bonds to 3 O)": {"ang": [2.42], "bond_index_ICOBI": [0.64]}}, "height_of_its_lowest_P_over_the_outermost_O_ang": 1.93, "its_most_changed_bonds_free_and_adsorbed_ang": {"P–H": [[1.419, 1.399], [1.419, 1.4], [1.419, 1.412]]}, "angles_free_and_adsorbed_deg": {"at its bonded P": [[92.8, 92.8, 92.8], [100.0, 102.3, 103.7]]}, "largest_move_in_the_slab_but_for_H_ang": {"Ga": 0.38}, "shortest_distance_to_its_periodic_images_ang": 9.78}, "parts_of_the_energy_eV": {"straining_the_slab": 0.35, "straining_the_adsorbate": 0.16, "joining_the_two_in_those_shapes": -1.76}, "rVV10's_term_within_the_whole_eV": -0.18, "bader_charges_e": {"net_on_the_adsorbate's_atoms": 0.23, "at_its_closest_bonds_before_and_after": {"adsorbate P (which had bonds to 3 H)": [1.52, 1.69], "surface Ga (which had bonds to 3 O)": [1.85, 1.79]}}, "dipole_of_the_free_adsorbate_debye": 0.64, "shift_of_the_vacuum_level_on_adsorption_eV": -0.75, "vibrations": {"about": "Harmonic and unscaled. The slab is fixed but for atoms bonded to the adsorbate (unless 6.5 or more times as heavy as their partner), so some modes are partly the slab's. The zero-point change is with all of it fixed. The adsorbed list has only modes with over 12% of their kinetic energy on the adsorbate. Modes against the surface are rough, and those under 100 cm⁻¹ aren't listed.", "free_per_cm": [2404, 2403, 2392, 1132, 1132, 1000], "adsorbed_per_cm": [2531, 2509, 2434, 1109, 1083, 945, 473, 423, 266, 226, 167, 111], "change_of_zero_point_energy_on_adsorption_eV": 0.1}, "other_relaxed_structures": [{"binding": "Its P is near enough to the surface's Ga for a long or partial bond.", "closest_bonds": ["adsorbate P (which had bonds to 3 H) to surface Ga (which had bonds to 3 O), 2.87 Å"], "energy_from_the_same_zero_eV": -0.56}], "structure": {"about": "In Å, from the slab's nearest atom, with z along the outward normal.", "cell_ang": [[11.595, 0.0, 0.0], [-2.913, 11.854, 0.0], [0.0, 0.0, 25.0]], "adsorbate": ["P -1.46 -2.20 1.89", "H -0.90 -2.87 3.00", "H -0.89 -0.92 2.00", "H -2.76 -2.01 2.36"], "nearest_atoms_of_the_slab": ["O 0.00 0.00 0.00", "Ga -1.42 -3.51 -0.14", "O -2.63 -0.47 0.02", "O -2.97 -4.35 -0.06", "Ga -4.27 -0.84 -0.44", "Ga 1.54 -0.81 -0.44", "O 0.08 -4.58 -0.12", "O -1.30 -2.36 -1.59", "Ga -1.54 -0.45 -1.52", "Ga 0.06 1.82 -0.43"]}}, "orbital_levels_from_the_vacuum_eV": {"about": "A thin slab's edges differ from a thick crystal's, and may be those of either face. An empty level within 1.2 eV of the vacuum is left out.", "r²SCAN+rVV10": {"clean_slab_over_the_whole_zone": {"highest_filled": -6.41, "lowest_empty": -4.49}, "free_adsorbate": {"highest_filled": -6.95}, "with_the_adsorbate_on_the_mesh": {"highest_filled": -5.66, "lowest_empty": -3.71, "shares_of_those_on_the_adsorbate": [0.0, 0.01]}}, "HSE06": {"clean_slab_over_the_whole_zone": {"highest_filled": -7.19, "lowest_empty": -4.08}, "free_adsorbate": {"highest_filled": -7.51}, "with_the_adsorbate_on_the_mesh": {"highest_filled": -6.44, "lowest_empty": -3.31, "shares_of_those_on_the_adsorbate": [0.0, 0.02]}}}, "runs_below": "They are those on the slab with its adsorbate, and any that ran out of memory. The references' had like inputs, and are left out with their warnings. The first steps were stopped after six on purpose, which the DFT code can call a failure.", "run_times": ["search for poses with the learned potential PET-MAD-S 1.6.0 and D3 (124 atoms): 1,137 s on 16 vCPUs (AMD EPYC).", "r²SCAN+rVV10 first steps from several poses in the DFT code, 2 runs (124 atoms): 386 to 394 s each on 8 vCPUs (AMD EPYC).", "r²SCAN+rVV10 relaxation, 4 runs (124 atoms): 72 to 167 s each on 8 vCPUs (AMD EPYC).", "r²SCAN+rVV10 forces at displaced structures, for vibrations, in the DFT code (124 atoms): 910 s on 8 vCPUs (AMD EPYC).", "r²SCAN+rVV10 single point, 3 runs (124 atoms): 133 to 287 s each on 8 vCPUs (AMD EPYC, Intel Xeon).", "rev-vdW-DF2 and RPBE single points (124 atoms): 41 s on 8 vCPUs (AMD EPYC).", "HSE06 single point (124 atoms): 14 s on one H200.", "ωB97M-V single point (124 atoms): 22 s on one H200."]}